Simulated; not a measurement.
{"formula": "CrSbS4", "space_group": "C2/m", "property": "one free layer's structure and bands, and the energy to peel it off the crystal", "method": {"name": "r²SCAN+rVV10, with HSE06 for the gap that is marked so", "program": "dft", "known_error": "Layers with moments or a Hubbard U are all but untested against measurement, and in our tests of r²SCAN+rVV10 on others its exfoliation energies lay within the wide scatter of measurements for three crystals and 35% under the one measurement for a fourth, the gaps of 11 monolayers were on average a fifth narrower than tunnelling spectra give on a substrate (which itself narrows them), and the ionisation energies of three dichalcogenides were within 0.15 eV of the usual values on a substrate, so that with the narrow gaps their affinities came out 0.4 to 0.6 eV too large, while wide-gap BN's ionisation energy was 1.5 eV too small. Those tests were all without HSE06."}, "notes": ["Those differ slightly, which adds to the error of any difference between the runs, and can by itself fail a check.", "The gap is called direct or indirect in the zone of the layer's magnetic cell.", "X lies along the layer's a, and Y along its b.", "Here k is in the reciprocal vectors of the layer's cell.", "The layer's other figures leave out spin–orbit coupling.", "The free layer keeps the order of spins that it has within the crystal, and no other was tried.", "The shortest contact between the crystal's layers is S–S.", "The layer was relaxed with about 14 Å of vacuum between its images, keeping its symmetry, and wasn't tested for distortions or unstable vibrations. Its cell is converged to about 0.3% by its stress, with any steps made between relaxations in fixed cells.", "The space group and the ground state are the bulk crystal's, as are the sizes of the errors in the later notes, though their warnings about the method hold for the layer too.", "The remaining notes are on the crystal's structure and ground state.", "Without a U, the gap in r²SCAN+rVV10 of a compound with moments on an open d shell can be several times too narrow.", "r²SCAN+rVV10 can choose the wrong magnetic order, or give one to a crystal that really has none."], "caution": "Some of these results are doubtful; see the notes after them.", "values": {"exfoliation_energy_meV_per_Å2": 17.4, "exfoliation_energy_meV_per_atom": 63, "exfoliation_energy_from_a_better_stacking_meV_per_Å2": 17.7, "layer_band_gap_eV": 0.78, "layer_gap_is_direct": false, "layer_least_direct_gap_eV": 1.3, "layer_valence_top_at": "a point near k = (0.15, 0.49)", "layer_conduction_bottom_at": "X", "layer_band_gap_hse06_eV": 1.19, "layer_band_gap_with_spin_orbit_eV": 0.78, "layer_ionisation_energy_eV": 6.68, "layer_electron_affinity_eV": 5.9, "layer_magnetic_order": "antiferromagnetic", "layer_thickness_between_outermost_nuclei_Å": 2.88, "layer_strain_when_freed_percent": {"least": -0.2, "greatest": -0.1}, "layer_spacing_in_the_crystal_Å": 5.85, "shortest_contact_between_layers_Å": 3.66}, "structure": {"free_layer": {"layer_group_in_its_standard_setting": "p2/m11", "cell": {"a": 3.544, "b": 12.164, "gamma": 90.0}, "columns": ["element", "x", "y", "height_Å", "moment_within_its_sphere_μB"], "atoms": [["Cr", 0.0, 0.0, 0.0, -2.68], ["Cr", 0.0, 0.5, 0.0, 2.68], ["Sb", 0.5, 0.25, 0.0, 0.0], ["Sb", 0.5, 0.75, 0.0, 0.0], ["S", 0.0, 0.3411, -1.439, -0.05], ["S", 0.0, 0.8411, -1.439, 0.05], ["S", 0.5, 0.0792, -1.342, 0.08], ["S", 0.5, 0.5792, -1.342, -0.08], ["S", 0.5, 0.4208, 1.342, -0.08], ["S", 0.5, 0.9208, 1.342, 0.08], ["S", 0.0, 0.1589, 1.439, 0.05], ["S", 0.0, 0.6589, 1.439, -0.05]], "relaxed_in": "r²SCAN+rVV10"}, "bulk_crystal": {"cell": {"a": 11.88, "b": 3.547, "c": 6.092, "beta": 99.84}, "sites": [["Cr", "2a", 0, 0, 0], ["Sb", "2d", 0, 0.5, 0.5], ["S", "4i", 0.1228, 0, 0.3585], ["S", "4i", 0.3854, 0, 0.1198]], "relaxed_in": "r²SCAN+rVV10", "starting_structure": "a calculated one from the Alexandria database"}}, "ground_state": {"method": "r²SCAN+rVV10", "program": "dft", "energy_above_hull_meV_per_atom": 19, "magnetic_order": "antiferromagnetic"}, "notes_on_the_results": {"notes": ["By an estimate from runs of rigid layers, the crystal would gain 0.2 meV/Å² by sliding its layers to another stacking.", "Where the edges lie is less sure than the gap, since other valleys may come close.", "In HSE06, by the DFT code, at the same positions and without spin–orbit coupling, the layer's gap is 1.19 eV. The crystal's gap in HSE06 is 0.87 eV.", "In the DFT code's r²SCAN+rVV10, the layer's gap is 0.78 eV with spin–orbit coupling and 0.78 eV without. The run with the coupling was started with the spins along the layer's normal.", "The cell given is the layer's magnetic one, with 2 times the area of its chemical cell."]}, "run_times": {"this_property": ["r²SCAN+rVV10 single point, 9 runs (12 atoms, spin-polarised): from 9 s (27 k-points, cell with vacuum) to 19 s (189 k-points) on 16 vCPUs (AMD EPYC), summing to 2.0 min.", "r²SCAN+rVV10 relaxation in a fixed cell, 4 runs (12 atoms, 27 k-points, spin-polarised, cell with vacuum, 4 steps): 10 to 13 s each on 16 vCPUs, summing to 46 s.", "r²SCAN+rVV10 single point with band energies, 5 runs (12 atoms, spin-polarised, cell with vacuum): from 11 s (20 k-points, bands at 16 k-points) to 32 s (27 k-points, bands at 78 k-points) on 16 vCPUs (AMD EPYC), summing to 1.9 min.", "HSE06 single point with band energies (12 atoms, 10 k-points, bands at 5 k-points, spin-polarised, cell with vacuum): 42 s on 32 vCPUs (AMD EPYC).", "HSE06 single point with band energies (12 atoms, 36 k-points, bands at 1 k-point, spin-polarised): 40 s on 16 vCPUs (AMD EPYC).", "PBEsol+U single point, 7 runs (12 atoms, spin-polarised): from 6 s to 10 s (both of those: 15 k-points) on 4 vCPUs (AMD EPYC), summing to 59 s.", "HSE06 single point (12 atoms, 10 k-points, spin-polarised, cell with vacuum): 2.0 min on 32 vCPUs (AMD EPYC).", "PBEsol+U search for the lowest filling of the orbitals (12 atoms, 15 k-points, spin-polarised, light settings): 4 s on 4 vCPUs (AMD EPYC).", "HSE06 single point with band energies (12 atoms, 36 k-points, bands at 1 k-point, spin-polarised): 3.1 min on 16 vCPUs (AMD EPYC).", "r²SCAN+rVV10+SOC single point with band energies (12 atoms, 20 k-points, bands at 16 k-points, cell with vacuum): 2.1 min on 16 vCPUs (AMD EPYC).", "Together these used 4.4 vCPU-hours."]}}